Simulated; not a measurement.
{"film": "CoAl", "face": "CoAl(110)", "precursor": "CoCp2", "co_reactants": ["AlCl3", "H2"], "abbreviations": {"CpH": "cyclopentadiene, C5H6", "Cp": "cyclopentadienyl, C5H5"}, "about": "A calculated cycle of thermal atomic layer deposition (ALD), in growth on one face of the film itself, so it says nothing of nucleation on another material. Its values are calculated, and use a measurement only where they say so. The precursor and the process may never have been tried, and volatility wasn't calculated. * marks an adsorbed species, (g) a gas and (s) a solid. Formulas show which atoms are joined, and no multiple bonds.", "caveat": "In rev-vdW-DF2's tests of this slab with Cl, CO and an adatom, a finer k-mesh than the energies' moved an energy of adsorption by up to 0.02 eV (0.8%), a wider cell (where the site was the same) by 0.006 eV (0.3%), and more held layers by 0.04 eV (1.9%), where the percentages are of those energies' mean size. The clean slab has no moment in rev-vdW-DF2, but r²SCAN+rVV10 has a magnetic state that is 41 meV an atom lower, which isn't used.", "series": ["Thermal ALD on CoAl(110) with AlCl3 and then H2, in which the metal's precursor changes", "Thermal ALD on CoAl(110) from CoCp2, in which the co-reactant changes", "Thermal ALD from CoCp2 and AlCl3 and then H2, in which the film or its face changes"], "conditions": "CoCp2 at 10 Pa for 2 s, then AlCl3 at 100 Pa for 10 s, then H2 at 100 Pa for 10 s, each followed by 5 s in vacuum. Single AlCl3 units are in equilibrium with larger molecules, which are taken to land as such units with no barrier.", "method": {"slab": "The slab was cut from the crystal at rev-vdW-DF2's lattice (a = 2.839 Å), and is 6.2 Å thick, with its lowest 50% of atoms held and Al and Co outermost. It's the face that NiAl and RhAl have lowest in rev-vdW-DF2, and its surface energy is 5% above that of CoAl's own lowest, (210), at the middle of the film's range of chemical potentials.", "dft": "Plane-wave PAW DFT in our DFT code. Each adsorbed fragment and each step was calculated alone on a slab about 11 to 14 Å wide. Learned potentials proposed poses and paths, and rev-vdW-DF2 gave the structures and the adsorbates' harmonic vibrations. r²SCAN+rVV10, optB88-vdW and RPBE are single points on those. optB88-vdW is close kin to rev-vdW-DF2, so their agreement shows little. RPBE has no dispersion, and can leave a molecule unbound on those structures, which acts as a false barrier to its landing, so its kinetics means little for bulky precursors. r²SCAN+rVV10 would make this slab a magnet, so for states with a moment it ran without spin, and rev-vdW-DF2's change with spin was added. ", "network": "The steps were listed by rule: the loss of each ligand, the scissions of small fragments, chosen transfers of H and of ligands, and the ways to volatile products. A step outside that list may be faster. A metal complex or silane that any of our cycles doses is taken only in the pose in which it lands, even where a step makes it on the face. Some have a form that is lower by 0.2 to about 2 eV, so such a step can be far too slow. A larger ligand breaks down only by the one or two routes that a rough search with the learned potential PET-MAD found easiest, and takes H in one order. That choice matters: for one Ru precursor, adding other cycles' carbon fragments cut the growth 7 to 600 times, and the precursor's own deposition thousands of times. The co-reactant by itself runs on all this cycle's steps, which depend on the precursor's ligands, so its own deposit, and whether growth counts as self-limited, can differ greatly between cycles on one face.", "rates": "Harmonic transition-state theory, on the adsorbates' own modes less a saddle's lowest, with those under 50 cm⁻¹ raised to that, and ideal gases with their full entropy. There's no tunnelling, and equivalent paths count once. Diffusion and a molecule's landing in its adsorbed state are assumed to have no barrier. An atom joins or leaves a solid, with no barrier, as a bare adatom. On a flat face a lone one usually lies well above the solid, so the last ligand may leave more easily at a real step or island. A metal atom can also do so with one of the face's O, as at a kink, and in a further run with one halogen. Either can give etching, which may or may not be real. Where DFT's layers of a compound film's own elements, or of Al or Zn, gather into islands, atoms also pass straight between those and the solids, which can speed etching as well as growth, though a step's values are a lone adatom's. Other atoms first have to leave theirs.", "simulation": "Our own mean-field rate equations, with 15 sites a nm² and nothing fitted to measurements, ran from the clean face for up to 100 cycles. Residues can go on building up for thousands, so even a growth that isn't marked as still changing may later fall, or stop. By-products never return, one with a metal, Si or B but no C or H leaves no faster than its vapour pressure in that functional allows (where it isn't also a reactant, and the calculated solids and 100 Pa of O2 can make it up; RPBE's is often many powers of ten above the others', and can give false etching), and the face keeps its structure. In a cycle, residues stay on top and block the face, and a solid that their chemical potentials favour is only noted. The precursor was also run by itself, on the steps that all its cycles on this face share, and once more with its metal's carbides, nitrides, oxides and phosphides free to grow and one atomic layer of the film within reach. Any carbon of its own can also become graphite, with no barrier, in a third such run, and in no other. In those three its own O, and its N except on a nitride, are crowded as its other fragments are. No other solid has a surface of its own, so the model can miss the growth of an oxide that ends a real window. The cycles ended sooner only where they repeated exactly, or were very slow to integrate. Any others are marked as still changing if their deposit varied by over 5% plus 0.005 atoms a nm² in the last 30, unless they swing. A swing's mean can depend on the time steps. The metal and each calculated compound of the film's two elements can grow, with no barrier to nucleation or to mixing, though a bare metal atom reaches a compound only through its pure solid, and one atomic layer of the earlier film can react in each cycle, or in the whole of a reactant's run by itself. Many windows rest on that depth. Bare foreign adatoms that are under 1e-20 a site name no solid, unless the face also holds islands of them, or bare carbon chains.", "crowding": "A fragment's binding weakens as in DFT's layers of it, or of one with the same two or more atoms other than H, and steeply beyond the densest, which a small cell can make too sharp for a large ligand. Any other, and NH3, is raised by the layer's spreading pressure times its van der Waals footprint, and if it's volatile by at most its binding. Any attraction in DFT's layers is left out, unless single atoms gather into islands. A gas with a calculated vapour pressure counts as volatile above 1e-4 Pa, a sharp switch that can itself start or stop the growth. Only this cycle's own layers lend their curves, so another cycle on this face may crowd the same fragment differently. A molecule that may lie on top of the layer takes almost no room, so one that evaporates slowly can pile up past a layer. A metal complex's saddle is raised as its reactants are, and any other by the mean of its two sides. There are no hydrogen bonds between unlike species, so NH3 and H2O are hindered too much. In 5678 of our rev-vdW-DF2 calculations of a fragment or a saddle in a layer of another, made after this rule was chosen, the mean rise was 0.52 eV, and 0.80 eV by this rule, whose mean error was 0.50 eV (77% of the rises' mean size). 40% of those layers were of O, CO, Cl or F, and 75% on pure metals. A full layer can jam, since a step's products need their whole size in it, which can give a false lack of growth. Growth can be very sensitive to those sizes: making one residue 7% smaller cut one cycle's a hundredfold, and giving fragments that differ only in H their own sizes, in place of one, moved some onsets by over 200 K, in several functionals alike. The model also assumes that H crowds only H, that bare metal atoms crowd only each other, that a co-reactant's own O, N, halogen, Si, B, Al or Zn species crowd only each other (but for O beside a halide or oxide precursor), and that all the rest crowd each other. In DFT's layers those groups do crowd each other. The assumption stands in for a real layer's defects and for reactions on top of it, so the groups' amounts can add up to more than a real face holds. One further run has a single group. Where a layer was calculated in two cells, and its lone fragment binds more strongly in the wider one than in the narrower, that gain is left out, as is any smaller repulsion."}, "checks_against_measurements": ["This model missed our pass mark against published processes (70% of each outcome right, and temperatures within 50 K, better than guessing their median and 75% in order). So did an earlier version, whose cases guided its changes. It ran at its own doses, on flat faces, and is fitted to no case, but wasn't built blind to any. Growth counted, self-limited or not, at any temperature that the paper tried, unless one foreign solid stayed favoured. The figures are rev-vdW-DF2's. Its new cases are too few for a pass. Of 6 processes that grew the metal, it grew it in 3, but all of those are just old cases with one more dose. In 6 that grew an oxide or a nitride, it grew no metal, but nothing else either. For 7 precursors, its temperatures of decomposition were a mean 219 K from the published ones (42% of the absolute temperature; +162 K with its sign), or 120 K (23%; +40 K) if their carbon can become graphite, against 85 K for guessing their median. Many of the published ones are only upper bounds, and one is disputed. On the old cases, which are no test of the changes, it grew the metal in 19 of the 24 that did (RPBE in 4, and rev-vdW-DF2 in 2 if every adsorbate crowds every other), and wrongly in 3 of the 11 that didn't. It was off by 78 K (16%; +58 K) in 18 lowest reported temperatures of growth, against 47 K for guessing, and by 267 K (50%; +255 K) in 8 of decomposition, or 126 K (24%; +37 K) with graphite, against 86 K. Temperatures outside 50 to 650 °C count as those ends, and without graphite 9 of the 15 precursors didn't decompose below 650 °C. Most of the processes that grew the metal burn the ligands of Ru, Rh or Ir, and none confirms the model's growth from a chloride, or of a silicide or an aluminide.", "Against the tabulated enthalpies of 26 whole reactions of 12 precursors (halides, carbonyls and RuO₄), for each molecule of precursor, the mean absolute error was 1.57 eV (47% of the mean size) in rev-vdW-DF2, 1.59 (47%) in r²SCAN+rVV10, 1.94 (57%) in optB88-vdW and 1.76 (52%) in RPBE. Every one was too far uphill in every method, so the methods' spread doesn't show this error. VASP repeated three of them in all but RPBE, and was a further 0.05 to 0.36 eV uphill (2% to 13% of the error). In rev-vdW-DF2, 93 differences between them of over 0.3 eV (5.1 on average) were 15% off, and 95% had the right sign. So rev-vdW-DF2 missed our pass mark (0.5 eV and 15%). For 3 that burn two precursors' ligands, the mean absolute error was 5.53 eV (8.9% of the mean size) in rev-vdW-DF2, 4.46 (7.1%) in r²SCAN+rVV10, 5.67 (9.1%) in optB88-vdW and 4.88 (7.8%) in RPBE. So rev-vdW-DF2 missed our pass mark (the same).", "Against 15 barriers of small molecules on Ru, Rh, Ir and NiAl, derived from measurements (three are those of functionals that match molecular beams, one of them RPBE), the mean absolute error was 0.41 eV (46% of the mean size) in rev-vdW-DF2, 0.50 (55%) in r²SCAN+rVV10, 0.35 (39%) in optB88-vdW and 0.16 (18%) in RPBE. On average rev-vdW-DF2 put the 7 from the gas 0.56 eV (77%) too low, the 5 splittings on the surface 0.29 eV (31%) too low and the 3 recombinations 0.28 eV (22%) too high. In rev-vdW-DF2, 29 differences between them of over 0.2 eV (0.87 on average) were 58% off, and 86% had the right sign. So rev-vdW-DF2 missed our pass mark (0.2 eV and 25%, with differences under 50% off and 85% right in sign). RPBE met it. Trends between faces are barely tested. No measured case had a halogen, a precursor or a large ligand, or was on Mo or a silicide.", "Against 9 binding energies of H, O and small molecules on Ru, Rh and Ir, derived from measurements, the mean absolute error was 0.33 eV (29% of the mean size) in rev-vdW-DF2, 0.49 (43%) in r²SCAN+rVV10, 0.33 (29%) in optB88-vdW and 0.29 (25%) in RPBE. In rev-vdW-DF2, all of them were too strong. RPBE's error is mostly that of NH₃ and two alkanes, which it binds too weakly or not at all. In rev-vdW-DF2, 7 differences between them of over 0.2 eV (0.61 on average) were 25% off, and 100% had the right sign. So rev-vdW-DF2 missed our pass mark (0.2 eV and 25%, with differences under 50% off and 85% right in sign). Trends between faces are barely tested. No measured case had a halogen, a precursor or a large ligand, or was on Mo or a compound."], "this_network": {"fragments": 66, "steps": {"with a saddle": 81, "with no saddle on their lowest proposed path": 2, "with an estimated top": 2, "dropped, since a fragment of theirs falls apart by itself": 1}, "layers": 12}, "how_steps_are_given": "Each functional's list is the reaction energy and the barrier (electronic, in eV), and log10 of the rate constant per second at 200, 300 and 400 °C. All are for the bare face, and count from reactants that lie apart, so crowding changes them. A rate is the constant times each reactant's coverage, and a landing's is for one site at its dose's pressure. The bonds and the prefactor are rev-vdW-DF2's, and the prefactor goes with the electronic barrier at 300 °C. The lists of fastest steps rank only scissions, chosen transfers and desorption, and not additions or most other reverse steps, which may be faster.", "cycle": {"simulation": "rev-vdW-DF2's at 375 °C", "outcome": "self-limited growth, off the film's composition, with solid C favoured", "its last cycle's balance for each Co atom, to two figures, without traces but with side reactions, which an endless supply of gas can make huge": "CoCp2(g) + 0.11 AlCl3(g) + 5.9 H2(g) → 0.12 CoAl(s) + 0.89 Co(s) + 1.5 CH3CHCH2(g) + 2.4 C2H4(g) + 0.71 CH4(g) + 0.35 HCl(g)", "route": "One closed route along that cycle's net flows, for one unit of Co. Others run beside it, so its net reaction needn't be the balance. On balance this route takes up no AlCl3.", "net": {"reaction": "CoCp2(g) + 5 H2(g) → Co(s) + 2 CH3CHCH2(g) + 2 C2H4(g)", "electronic energy, and free energy at 200, 300 and 400 °C with each gas at 1 bar, in eV": {"rev-vdW-DF2": [-2.0, -0.66, -0.56, -0.43], "r²SCAN+rVV10": [-2.23, -0.89, -0.79, -0.66], "optB88-vdW": [-2.11, -0.78, -0.67, -0.54], "RPBE": [-2.63, -1.3, -1.19, -1.06]}, "agreement": "The functionals agree on the sign at 300 °C, where they differ by up to 0.63 eV, or 79% of its mean size.", "by_other_methods": {"about": "Enthalpy at 298 K, partly from measurement. The gases and the solid's free atoms are in each method, in Gaussians, with rev-vdW-DF2's vibrations. The atoms condense by their elements' measured enthalpies of sublimation (CRC Handbook, 2000), and a compound forms from its elements in rev-vdW-DF2. It has no spin–orbit coupling, whose lowering of a heavy atom would put deposition further downhill. No rate or simulation uses it. Against the tabulated enthalpies of 12 reductions of gaseous halides and oxides by H₂, the mean absolute error was 0.46 eV (20% of the mean size) in ωB97M-V, 0.55 (23%) in ωB97M(2) and 0.35 (15%) in CCSD(T). So ωB97M-V missed our pass mark (0.5 eV and 15%). On the 26 reactions by which the slabs' methods were checked, the mean absolute error was 0.72 eV (21% of the mean size) in ωB97M-V, 0.85 (25%) in ωB97M(2) and 0.32 (9.4%) in CCSD(T). On the 3 that burn ligands, the mean absolute error was 1.68 eV (2.7% of the mean size) in ωB97M-V, 1.68 (2.7%) in ωB97M(2) and 0.32 (2.1%) in CCSD(T) (on the 1 that gave a value). No scored case had Rh or Ir. The double hybrid ωB97M(2) can break down on Ni and Co complexes: it gives 4.0 eV for Ni(CO)4 → Ni + 4 CO, over twice CCSD(T)'s 1.9. No scored case had Co.", "enthalpy_at_25_°C_eV": {"ωB97M-V": -2.2, "ωB97M(2)": -0.41}}}, "doses": [{"dose": "CoCp2", "sum": "CoCp2(g) → Co(s) + 2 CCHCHCC* + 3 H2(g)", "steps": [{"step": "CoCp2(g) → CoCp2*", "rev-vdW-DF2": [-1.34, 0.0, 3.8, 3.7, 3.7], "r²SCAN+rVV10": [-1.46, 0.0, 3.8, 3.7, 3.7], "optB88-vdW": [-1.2, 0.0, 3.8, 3.7, 3.7], "RPBE": [0.12, 0.12, -3.1, -2.8, -2.6]}, {"step": "CoCp2* → Co(cyclo[CCHCHCHCH])(Cp)* + H*", "rev-vdW-DF2": [-1.8, 0.08, 12.8, 13.0, 13.0], "r²SCAN+rVV10": [-1.74, 0.14, 12.2, 12.4, 12.6], "optB88-vdW": [-1.78, 0.09, 12.7, 12.9, 13.0], "RPBE": [-1.45, 0.1, 12.6, 12.8, 12.9], "bonds_at_the_saddle": "C–H 1.48 Å", "log10_prefactor": 13.7}, {"step": "Co(cyclo[CCHCHCHCH])(Cp)* → Co(Cp)* + cyclo[CCHCHCHCH]*", "rev-vdW-DF2": [0.49, 0.9, 4.0, 5.6, 6.8], "r²SCAN+rVV10": [0.59, 0.95, 3.4, 5.2, 6.4], "optB88-vdW": [0.41, 0.83, 4.7, 6.3, 7.3], "RPBE": [0.37, 0.97, 3.2, 5.0, 6.2], "bonds_at_the_saddle": "Co–C 2.82 Å", "log10_prefactor": 13.5}, {"step": "Co(Cp)* → Co(cyclo[CCHCHCHCH])* + H*", "rev-vdW-DF2": [0.32, 1.04, 2.7, 4.3, 5.5], "r²SCAN+rVV10": [0.18, 1.01, 3.0, 4.6, 5.7], "optB88-vdW": [0.46, 1.2, 0.9, 2.9, 4.3], "RPBE": [0.63, 1.37, -0.8, 1.5, 3.0], "bonds_at_the_saddle": "C–H 1.55 Å", "log10_prefactor": 13.5}, {"step": "Co(cyclo[CCHCHCHCH])* → Co* + cyclo[CCHCHCHCH]*", "rev-vdW-DF2": [0.59, 0.78, 5.4, 6.8, 7.7], "r²SCAN+rVV10": [1.8, 3.8, 5.2], "optB88-vdW": [0.52, 0.71, 6.2, 7.4, 8.3], "RPBE": [0.69, 0.83, 4.8, 6.3, 7.4], "bonds_at_the_saddle": "Co–C 2.81 Å", "log10_prefactor": 13.6}, {"step": "cyclo[CCHCHCHCH]* → cyclo[CCCHCHCH]* + H*", "times": "2", "rev-vdW-DF2": [-0.44, 0.43, 9.9, 10.5, 10.9], "r²SCAN+rVV10": [-0.65, 0.28, 11.4, 11.8, 12.0], "optB88-vdW": [-0.42, 0.46, 9.5, 10.2, 10.7], "RPBE": [-0.54, 0.31, 11.1, 11.5, 11.8], "bonds_at_the_saddle": "C–H 1.50 Å", "log10_prefactor": 14.3}, {"step": "cyclo[CCCHCHCH]* → CCHCHCHC*", "times": "2", "rev-vdW-DF2": [-1.17, 0.49, 8.0, 8.8, 9.5], "r²SCAN+rVV10": [-1.2, 0.56, 7.2, 8.2, 8.9], "optB88-vdW": [0.48, 8.1, 8.9, 9.5], "RPBE": [-1.21, 0.55, 7.4, 8.3, 9.0], "bonds_at_the_saddle": "C–C 2.10 Å", "log10_prefactor": 13.2}, {"step": "CCHCHCHC* → CCHCHCC* + H*", "times": "2", "rev-vdW-DF2": [0.36, 1.83, -4.7, -1.6, 0.6], "r²SCAN+rVV10": [0.25, 1.78, -4.2, -1.1, 1.0], "optB88-vdW": [0.44, 1.93, -5.7, -2.4, -0.1], "RPBE": [0.56, 2.08, -7.3, -3.7, -1.2], "bonds_at_the_saddle": "C–H 1.55 Å", "log10_prefactor": 14.5}, {"step": "2 H* → H2*, with no saddle by assumption", "times": "3", "note": "Many starts of H2* fell apart as they relaxed on the learned potential PET-MAD, so the simulation lets it split and rejoin with no saddle, beside any path that has one. DFT didn't test that.", "reaction_energy_eV": {"rev-vdW-DF2": 1.43, "r²SCAN+rVV10": 1.67, "optB88-vdW": 1.3, "RPBE": 1.2}}, {"step": "H2* → H2(g)", "times": "3", "rev-vdW-DF2": [0.04, 0.04, 11.6, 11.5, 11.4], "r²SCAN+rVV10": [0.04, 0.04, 11.7, 11.6, 11.5], "optB88-vdW": [0.05, 0.05, 11.5, 11.4, 11.3], "RPBE": [0.0, 0.0, 12.1, 11.9, 11.8], "log10_prefactor": 11.9}, {"step": "Co* → Co(s)", "note": "r²SCAN+rVV10's energy is left out, since the adatom's borrowed change with spin wouldn't cancel against the solid's own. That functional's simulation still uses it.", "reaction_energy_eV": {"rev-vdW-DF2": -0.96, "optB88-vdW": -0.91, "RPBE": -0.7}}]}, {"dose": "H2", "sum": "2 CCHCHCC* + 8 H2(g) → 2 CH3CHCH2(g) + 2 C2H4(g)", "steps": [{"step": "CCHCHCC* → CHCC* + CHC*", "times": "2", "rev-vdW-DF2": [1.02, 1.66, -4.3, -1.4, 0.7], "r²SCAN+rVV10": [0.87, 1.53, -3.0, -0.3, 1.7], "optB88-vdW": [1.03, 1.71, -5.0, -1.9, 0.3], "RPBE": [1.35, 1.89, -6.9, -3.5, -1.1], "bonds_at_the_saddle": "C–C 2.17 Å", "log10_prefactor": 13.2}, {"step": "H2(g) → H2*", "times": "8", "rev-vdW-DF2": [-0.04, 0.0, 5.8, 5.7, 5.7], "r²SCAN+rVV10": [-0.04, 0.0, 5.8, 5.7, 5.7], "optB88-vdW": [-0.05, 0.0, 5.8, 5.7, 5.7], "RPBE": [0.0, 0.0, 5.8, 5.7, 5.7]}, {"step": "H2* → 2 H*, with no saddle by assumption", "times": "8", "note": "Many starts of H2* fell apart as they relaxed on the learned potential PET-MAD, so the simulation lets it split and rejoin with no saddle, beside any path that has one. DFT didn't test that.", "reaction_energy_eV": {"rev-vdW-DF2": -1.43, "r²SCAN+rVV10": -1.67, "optB88-vdW": -1.3, "RPBE": -1.2}}, {"step": "CHCC* + H* → CH2CC*", "times": "2", "rev-vdW-DF2": [-0.03, 0.8, 4.1, 5.7, 6.7], "r²SCAN+rVV10": [0.09, 0.86, 3.5, 5.1, 6.3], "optB88-vdW": [-0.1, 0.85, 3.6, 5.2, 6.3], "RPBE": [-0.39, 0.74, 4.8, 6.2, 7.2], "bonds_at_the_saddle": "C–H 1.62 Å", "log10_prefactor": 12.7}, {"step": "CH2CC* + H* → CH3CC*", "times": "2", "rev-vdW-DF2": [-0.12, 0.87, 3.2, 4.8, 5.9], "r²SCAN+rVV10": [-0.1, 0.9, 2.9, 4.5, 5.7], "optB88-vdW": [-0.16, 0.89, 3.1, 4.7, 5.8], "RPBE": [-0.19, 0.97, 2.2, 4.0, 5.2], "bonds_at_the_saddle": "C–H 1.59 Å", "log10_prefactor": 12.5}, {"step": "CH3CC* + H* → CH3CCH*", "times": "2", "rev-vdW-DF2": [-0.12, 0.87, 3.9, 5.5, 6.7], "r²SCAN+rVV10": [-0.15, 0.93, 3.2, 5.0, 6.2], "optB88-vdW": [-0.15, 0.88, 3.7, 5.4, 6.5], "RPBE": [-0.07, 0.88, 3.8, 5.5, 6.6], "bonds_at_the_saddle": "C–H 1.55 Å", "log10_prefactor": 13.2}, {"step": "CH3CCH* + H* → CH3CHCH*", "times": "2", "rev-vdW-DF2": [0.77, 1.32, -1.3, 1.2, 2.9], "r²SCAN+rVV10": [0.97, 1.51, -3.3, -0.5, 1.5], "optB88-vdW": [0.71, 1.29, -1.0, 1.5, 3.2], "RPBE": [0.61, 1.29, -1.0, 1.4, 3.1], "bonds_at_the_saddle": "C–H 1.51 Å", "log10_prefactor": 12.8}, {"step": "CH3CHCH* + H* → CH3CHCH2*", "times": "2", "rev-vdW-DF2": [0.23, 0.5, 7.5, 8.5, 9.1], "r²SCAN+rVV10": [0.25, 0.52, 7.3, 8.3, 9.0], "optB88-vdW": [0.21, 0.52, 7.3, 8.3, 9.0], "RPBE": [0.21, 0.52, 7.3, 8.3, 9.1], "bonds_at_the_saddle": "C–H 1.68 Å", "log10_prefactor": 12.9}, {"step": "CH3CHCH2* → CH3CHCH2(g)", "times": "2", "rev-vdW-DF2": [1.39, 1.39, 3.3, 5.8, 7.6], "r²SCAN+rVV10": [1.67, 1.67, 0.3, 3.4, 5.5], "optB88-vdW": [1.25, 1.25, 4.8, 7.0, 8.6], "RPBE": [0.44, 0.44, 13.0, 13.1, 13.1], "log10_prefactor": 18.0}, {"step": "CHC* + H* → CH2C*", "times": "2", "rev-vdW-DF2": [0.02, 0.92, 3.8, 5.5, 6.7], "r²SCAN+rVV10": [0.06, 0.96, 3.3, 5.1, 6.4], "optB88-vdW": [0.0, 0.95, 3.4, 5.2, 6.5], "RPBE": [-0.16, 0.81, 4.9, 6.4, 7.5], "bonds_at_the_saddle": "C–H 1.48 Å", "log10_prefactor": 13.6}, {"step": "CH2C* + H* → CH2CH*", "times": "2", "rev-vdW-DF2": [0.51, 0.88, 3.4, 5.1, 6.2], "r²SCAN+rVV10": [0.62, 1.01, 2.1, 4.0, 5.3], "optB88-vdW": [0.47, 0.86, 3.6, 5.2, 6.4], "RPBE": [0.46, 0.91, 3.1, 4.8, 6.0], "bonds_at_the_saddle": "C–H 1.58 Å", "log10_prefactor": 12.8}, {"step": "CH2CH* + H* → C2H4*", "times": "2", "rev-vdW-DF2": [0.2, 0.5, 7.4, 8.4, 9.1], "r²SCAN+rVV10": [0.22, 0.52, 7.3, 8.3, 9.0], "optB88-vdW": [0.18, 0.52, 7.3, 8.3, 9.0], "RPBE": [0.16, 0.51, 7.4, 8.3, 9.0], "bonds_at_the_saddle": "C–H 1.70 Å", "log10_prefactor": 12.8}, {"step": "C2H4* → C2H4(g)", "times": "2", "rev-vdW-DF2": [1.4, 1.4, 2.4, 5.0, 6.7], "r²SCAN+rVV10": [1.69, 1.69, -0.7, 2.4, 4.5], "optB88-vdW": [1.25, 1.25, 4.0, 6.3, 7.8], "RPBE": [0.61, 0.61, 10.8, 11.9, 12.6], "log10_prefactor": 17.2}]}]}, "competing_reactions": {"fastest_steps_of_each_reactant_and_ligand": {"CoCp2*": [{"step": "CoCp2* → Co(cyclo[CCHCHCHCH])(Cp)* + H*", "values": "as above"}, {"step": "CoCp2* → CoCp2(g)", "rev-vdW-DF2": [1.34, 1.34, 4.3, 6.8, 8.5], "r²SCAN+rVV10": [1.46, 1.46, 3.1, 5.8, 7.6], "optB88-vdW": [1.2, 1.2, 5.8, 8.0, 9.6], "RPBE": [-0.12, 0.0, 13.0, 13.1, 13.1], "log10_prefactor": 18.6}, {"step": "CoCp2* → Co(Cp)* + (Cp)*", "note": "Its top is the highest of several saddles.", "rev-vdW-DF2": [-1.5, 0.89, 2.9, 4.6, 5.7], "r²SCAN+rVV10": [-1.45, 0.97, 2.1, 3.9, 5.2], "optB88-vdW": [-1.52, 0.9, 2.9, 4.5, 5.7], "RPBE": [-1.29, 0.89, 3.0, 4.6, 5.8], "bonds_at_the_saddle": "Co–C 2.02 Å", "log10_prefactor": 12.4}], "AlCl3*": [{"step": "AlCl3* → AlCl2* + Cl*, with no saddle by assumption", "note": "Many starts of AlCl3* fell apart as they relaxed on the learned potential PET-MAD, so the simulation lets it split and rejoin with no saddle, beside any path that has one. DFT didn't test that.", "reaction_energy_eV": {"rev-vdW-DF2": -0.4, "r²SCAN+rVV10": -0.63, "optB88-vdW": -0.3, "RPBE": -0.29}}, {"step": "AlCl3* → AlCl2* + Cl*", "note": "Its top is the highest of several saddles.", "rev-vdW-DF2": [-0.4, 8.6, 9.3, 9.8], "r²SCAN+rVV10": [-0.63, 0.2, 10.2, 10.6, 10.9], "optB88-vdW": [-0.3, 0.43, 7.8, 8.6, 9.1], "RPBE": [-0.29, 0.48, 7.2, 8.1, 8.8], "bonds_at_the_saddle": "Al–Cl 2.51 Å", "log10_prefactor": 12.4}, {"step": "AlCl3* → AlCl3(g)", "rev-vdW-DF2": [1.95, 1.95, -3.9, -0.4, 2.0], "r²SCAN+rVV10": [2.07, 2.07, -5.1, -1.5, 1.1], "optB88-vdW": [1.96, 1.96, -4.0, -0.5, 1.9], "RPBE": [0.97, 0.97, 6.6, 8.2, 9.3], "log10_prefactor": 16.7}], "H2*": [{"step": "H2* → H2(g)", "values": "as above"}, {"step": "H2* → 2 H*", "rev-vdW-DF2": [-1.43, 0.07, 10.5, 10.5, 10.6], "r²SCAN+rVV10": [-1.67, 0.01, 11.1, 11.1, 11.1], "optB88-vdW": [-1.3, 0.08, 10.3, 10.4, 10.5], "RPBE": [-1.2, 0.15, 9.6, 9.8, 10.0], "bonds_at_the_saddle": "H–H 0.76 Å", "log10_prefactor": 11.1}], "(Cp)*": [{"step": "(Cp)* → cyclo[CCHCHCHCH]* + H*", "rev-vdW-DF2": [0.2, 0.78, 6.6, 7.9, 8.8], "r²SCAN+rVV10": [0.3, 0.87, 5.7, 7.1, 8.1], "optB88-vdW": [0.15, 0.74, 7.0, 8.2, 9.1], "RPBE": [0.2, 0.66, 7.9, 8.9, 9.7], "bonds_at_the_saddle": "C–H 1.69 Å", "log10_prefactor": 14.7}]}, "the_precursor_alone": {"about": "One dose and purge of the precursor on the clean face at 400 °C, in rev-vdW-DF2's simulation.", "gases_given_off_less_taken_up_per_nm2": {"H2(g)": 6.6, "CoCp2(g)": -2.2}, "left_on_each_nm2": {"CCHCHCC*": 4.3, "Co*": 0.29, "CCC*": 0.073}, "one_of_its_routes": "CoCp2(g) → Co(s) + 2 CCHCHCC* + 3 H2(g)", "steps": [{"step": "CoCp2(g) → CoCp2*", "values": "as above"}, {"step": "CoCp2* → Co(cyclo[CCHCHCHCH])(Cp)* + H*", "values": "as above"}, {"step": "Co(cyclo[CCHCHCHCH])(Cp)* → Co(Cp)* + cyclo[CCHCHCHCH]*", "values": "as above"}, {"step": "Co(Cp)* → Co(cyclo[CCHCHCHCH])* + H*", "values": "as above"}, {"step": "Co(cyclo[CCHCHCHCH])* → Co* + cyclo[CCHCHCHCH]*", "values": "as above"}, {"step": "cyclo[CCHCHCHCH]* → cyclo[CCCHCHCH]* + H*", "times": "2", "values": "as above"}, {"step": "cyclo[CCCHCHCH]* → CCHCHCHC*", "times": "2", "values": "as above"}, {"step": "CCHCHCHC* → CCHCHCC* + H*", "times": "2", "values": "as above"}, {"step": "2 H* → H2*, with no saddle by assumption", "times": "3", "values": "as above"}, {"step": "H2* → H2(g)", "times": "3", "values": "as above"}, {"step": "Co* → Co(s)", "values": "as above"}]}, "by_thermodynamics": {"about": "Each reactant's most favourable overall reaction by itself or with the film, whatever its rate, among the calculated solids and this network's gases, by rev-vdW-DF2's free energy at 300 °C.", "CoCp2": {"reaction": "CoCp2(g) → Co(s) + 15/2 C(s) + 5/2 CH4(g)", "electronic energy, and free energy at 200, 300 and 400 °C with each gas at 1 bar, in eV": {"rev-vdW-DF2": [-4.98, -5.65, -5.78, -5.89], "r²SCAN+rVV10": [-5.1, -5.76, -5.89, -6.0], "optB88-vdW": [-5.12, -5.78, -5.91, -6.03], "RPBE": [-3.95, -4.61, -4.74, -4.86]}, "agreement": "The functionals agree on the sign at 300 °C, where they differ by up to 1.17 eV, or 21% of its mean size."}, "AlCl3": {"reaction": "AlCl3(g) → 1/2 [AlCl3]2(g)", "electronic energy, and free energy at 200, 300 and 400 °C with each gas at 1 bar, in eV": {"rev-vdW-DF2": [-0.63, -0.22, -0.14, -0.06], "r²SCAN+rVV10": [-0.72, -0.3, -0.23, -0.15], "optB88-vdW": [-0.65, -0.24, -0.16, -0.08], "RPBE": [-0.46, -0.05, 0.03, 0.11]}, "agreement": "The functionals disagree on the sign at 300 °C, where they differ by up to 0.26 eV, or 186% of its mean size."}, "H2": "none"}, "decomposition_in_the_gas": {"method": "Single points in Gaussian bases in our DFT code, on PBE0-D3(BJ) structures, for the single steps that a search with the learned potential OrbMol-v2 found likeliest. Saddles have transition-state theory's rates, and bonds that break without one a ceiling, from rejoining at every collision. The rates are for 10 Pa of the vapour in 100 Pa of N2, and are forward ones alone, so less is lost where the products rejoin. Surfaces, chains and routes of several steps aren't counted, and can be far faster. Against 5 measured rates of silanes' and aluminium alkyls' eliminations at high pressure, the rates were off by a mean factor of 18.1 in ωB97M-V, 19.8 in PBE0-D3(BJ) and 86.0 in r²SCAN-D4. As free-energy barriers, in ωB97M-V, 8 differences between them of over 0.2 eV (0.68 on average) were 29% off, and 100% had the right sign. So ωB97M-V missed our pass mark (tenfold, with differences under 50% off and 85% right in sign). No transition metal's rate was checked, nor the slowing at low pressure. These rates aren't in the simulation.", "CoCp2": {"fastest_at_400_°C": "CoCp2 → CoCp + Cp", "doubts": ["Some of these results are doubtful; see the notes after them."], "log10 of a ceiling on the calculated channels' forward rate per second at 200, 300 and 400 °C": {"ωB97M-V": [-18.3, -11.6, -6.9], "PBE0-D3(BJ)": [-18.1, -11.4, -6.7], "r²SCAN-D4": [-22.8, -15.3, -10.0], "ωB97M(2)": [-30.3, -21.5, -15.3], "CCSD(T)": [-26.1, -18.1, -12.4]}, "notes_on_the_results": {"doubts": ["ωB97M-V's energy of CoCp2 → CoCp + Cp is 71 kJ/mol below CCSD(T)'s 435 (both electronic), so the main value is unsure.", "The energy of CoCp2 → CoCp + Cp by ωB97M(2) lies 68 kJ/mol outside the other functionals' 361 to 404 (all electronic). Either side may be wrong."]}}, "AlCl3": {"fastest_at_400_°C": "AlCl3 → AlCl2 + Cl", "log10 of a ceiling on the calculated channels' forward rate per second at 200, 300 and 400 °C": {"ωB97M-V": [-40.4, -30.4, -24.0], "PBE0-D3(BJ)": [-38.6, -28.8, -22.6], "r²SCAN-D4": [-38.8, -29.1, -22.9], "ωB97M(2)": [-39.3, -29.6, -23.4], "CCSD(T)": [-39.3, -29.6, -23.4]}, "notes_on_the_results": {"doubts": ["The splitting of Al2Cl6 isn't counted as decomposition. In ωB97M-V, 0.134% of the formula units in 10 Pa are single AlCl3 at 100 °C, and 99.8% at 400 °C. The total lacks their reactions with each other, and the oligomers' own channels."]}}, "H2": {"fastest_at_400_°C": "H2 → 2 H", "log10 of a ceiling on the calculated channels' forward rate per second at 200, 300 and 400 °C": {"ωB97M-V": [-39.8, -31.6, -25.8], "PBE0-D3(BJ)": [-38.0, -30.1, -24.5], "r²SCAN-D4": [-39.4, -31.3, -25.6], "ωB97M(2)": [-39.8, -31.6, -25.8], "CCSD(T)": [-40.2, -31.9, -26.1]}}}}, "simulated_growth": {"about": "Simulated every 25 °C. Growth is the metal's atoms a nm² in the last cycle, and counts from 0.15. It's unlimited, as in chemical vapour deposition, if it's over 30 or if a dose of the precursor by itself still deposits over a quarter as much after 200 to 1,900 s of it, on the shared steps, which lack any traps or routes that this cycle's add. That deposit may then still be changing, by tenfold or more. What one reactant deposits otherwise is named at about that share, and etching is a net loss of the metal. Such rates assume an endless supply of gas. Self-limited growth needn't be saturated, since the cycle may clear the residues that stop a reactant by itself. A window is where growth is self-limited, the metal's share of the deposit is within 9 at.% of the film's, the precursor doesn't go on depositing with its residues, and no foreign solid is named. One is named only if it's favoured at the end of every dose (in unlimited growth, of the precursor's), among the elements and the incomplete set of compounds, nearly all binary, that were calculated. The face also has to hold over one atom a nm² of each of its foreign elements, even if only in whole ligands, so a solid may be favoured within a window too. Of several, the one that gains most for each of its atoms is named, though another may be more stable. All four functionals put every checked deposition from a halide, a carbonyl or RuO4 too far uphill, by about half of its enthalpy's mean size, so a lack of growth, or etching, may be false even where they agree.", "doubt": "The precursor's carbon has no sink in the model's main runs, so any that stays shuts the face, and limits the growth by assumption. A lack of deposition by the precursor alone, or a window's upper end, is therefore no sign that it's stable. In the other limit, if its carbon can also become graphite with no barrier, which may be too easy, the precursor alone first goes on depositing at 325 °C in rev-vdW-DF2. Only bare C atoms and chains become graphite, so any other fragments can jam the face, and delay that by over 100 K.", "rev-vdW-DF2": {"outcomes": {"50 to 325 °C": "no growth of CoAl", "350 to 425 °C": "self-limited growth, off the film's composition, with solid C favoured", "450 °C": "self-limited growth, off the film's composition, with solid C favoured; a dose converts or removes nearly all of the main solid within reach, so the amounts may depend on that assumed depth", "475 °C": "self-limited growth, off the film's composition; a dose converts or removes nearly all of the main solid within reach, so the amounts may depend on that assumed depth", "500 to 650 °C": "self-limited growth, off the film's composition"}, "°C": [100, 150, 200, 250, 300, 350, 400], "Co in a cycle": [0.0071, 0, 0, 0, 0.015, 0.61, 0.93], "Al in a cycle": [0, 0, 0, 0, 0, 0.032, 0.28], "Co from the precursor alone, with no sink for its carbon": [0.016, 0, 0, 0, 0, 0, 0], "Co from the precursor alone, if its residues can form solids, and its carbon graphite, with no barrier": [0.016, 0, 0, 0, 0.027, 1.4, 2.4], "still_changing_in_the_last_cycle": "100 °C", "C left in broken ligands by its first dose": [10, 20, 22, 22, 22, 22, 22], "at_325_°C_where_the_cycles_give_no_growth": {"left_on_each_nm2": {"AlCl*": 5.2, "CCHCHCHC*": 2.3, "CCHCHCC*": 1.5, "Cl*": 1.4}, "most_limiting_step": "CCHCHCC* → CHCC* + CHC*, in the dose and purge of H2. Its barrier on the bare face is 1.66 eV. Made ten times faster both ways, it raises the growth a few cycles later from 0.14 to 0.52, the most of 22 tried that pile up no residue. Over the last 20 of 200 more cycles the mean growth is 0.52 with that haste, and 0.14 without."}}, "r²SCAN+rVV10": {"outcomes": {"50 to 275 °C": "no growth of CoAl", "300 to 550 °C": "self-limited growth, off the film's composition", "575 to 650 °C": "self-limited growth, off the film's composition; a dose converts or removes nearly all of the main solid within reach, so the amounts may depend on that assumed depth"}, "°C": [100, 150, 200, 250, 300, 350, 400], "Co in a cycle": [0, 0, 0, 0, 0.31, 0.94, 1.9], "Al in a cycle": [0, 0, 0, 0, 0, 0, 0.01], "Co from the precursor alone, with no sink for its carbon": [0, 0, 0, 0, 0, 0], "Co from the precursor alone, if its residues can form solids, and its carbon graphite, with no barrier": [0, 0, 0.61, 2.8, 26], "C left in broken ligands by its first dose": [9.6, 20, 22, 22, 22, 22], "at_275_°C_where_the_cycles_give_no_growth": {"left_on_each_nm2": {"AlCl*": 7.6, "CCHCHCHC*": 4.0, "H*": 3.5, "CCHCHCC*": 0.24}, "most_limiting_step": "CCHCHCC* → CHCC* + CHC*, in the dose and purge of H2. Its barrier on the bare face is 1.53 eV. Made ten times faster both ways, it raises the growth a few cycles later from 0.049 to 0.24, the most of 16 tried that pile up no residue. Over the last 20 of 200 more cycles the mean growth is 0.24 with that haste, and 0.049 without."}}, "optB88-vdW": {"outcomes": {"50 to 325 °C": "no growth of CoAl", "350 °C": "no growth of CoAl, with solid C favoured", "375 to 450 °C": "self-limited growth, off the film's composition, with solid C favoured", "475 to 625 °C": "self-limited growth, off the film's composition", "650 °C": "no growth of CoAl"}, "°C": [100, 150, 200, 250, 300, 350, 400], "Co in a cycle": [0, 0, 0, 0, 0, 0.095, 0.62], "Al in a cycle": [0, 0, 0, 0, 0, 0, 0.062], "Co from the precursor alone, with no sink for its carbon": [0.011, 0, 0, 0, 0, 0, 0], "Co from the precursor alone, if its residues can form solids, and its carbon graphite, with no barrier": [0.011, 0, 0, 0, 0, 0.26, 2.2], "C left in broken ligands by its first dose": [9.6, 19, 22, 22, 22, 22, 22], "at_350_°C_where_the_cycles_give_no_growth": {"left_on_each_nm2": {"AlCl*": 6.7, "CCHCHCHC*": 3.0, "CCHCHCC*": 1.1, "Cl*": 0.56}, "most_limiting_step": "CCHCHCC* → CHCC* + CHC*, in the dose and purge of H2. Its barrier on the bare face is 1.71 eV. Made ten times faster both ways, it raises the growth a few cycles later from 0.095 to 0.39, the most of 22 tried that pile up no residue. Over the last 20 of 200 more cycles the mean growth is 0.39 with that haste, and 0.095 without."}}, "RPBE": {"outcomes": {"50 to 475 °C": "no growth of CoAl", "500 to 550 °C": "etching", "575 to 650 °C": "etching; a dose converts or removes nearly all of the main solid within reach, so the amounts may depend on that assumed depth"}, "°C": [100, 150, 200, 250, 300, 350, 400], "Co in a cycle": [0, 0, 0, 0, 0, 0.0076, 0.024], "Al in a cycle": [0, 0, 0, 0, 0, -0.034, -0.014], "Co from the precursor alone, with no sink for its carbon": [0, 0, 0, 0, 0, 0, 0], "Co from the precursor alone, if its residues can form solids, and its carbon graphite, with no barrier": [0, 0, 0, 0, 0, 0, 0.017], "still_changing_in_the_last_cycle": "375 to 400 °C", "where_the_film_loses_almost_only_Al,_which_can't_last": "75 °C", "C left in broken ligands by its first dose": [0.013, 0.024, 0.058, 0.11, 0.15, 0.2, 0.27], "at_400_°C_where_the_cycles_give_no_growth": {"left_on_each_nm2": {"Co*": 2.0, "AlCl*": 0.22}, "most_limiting_step": "CoCp2* → Co(cyclo[CCHCHCHCH])(Cp)* + H*, in the dose and purge of CoCp2. Its barrier on the bare face is 0.10 eV. Made ten times faster both ways, it raises the growth a few cycles later from 0.024 to 0.055, the most of 27 tried that pile up no residue. Over the last 20 of 200 more cycles the mean growth is 0.054 with that haste, and 0.023 without."}}, "rev-vdW-DF2, if every adsorbate crowds every other": {"50 to 200 °C": "no growth of CoAl", "225 to 350 °C": "no growth of CoAl, with solid C favoured", "375 to 450 °C": "self-limited growth, off the film's composition, with solid C favoured", "475 to 650 °C": "self-limited growth, off the film's composition"}, "rev-vdW-DF2, if a metal atom can join or leave the film with one halogen, as at a kink": {"50 to 325 °C": "no growth of CoAl", "350 to 425 °C": "self-limited growth, off the film's composition, with solid C favoured", "450 °C": "self-limited growth, off the film's composition, with solid C favoured; a dose converts or removes nearly all of the main solid within reach, so the amounts may depend on that assumed depth", "475 °C": "self-limited growth, off the film's composition; a dose converts or removes nearly all of the main solid within reach, so the amounts may depend on that assumed depth", "500 to 650 °C": "self-limited growth, off the film's composition"}}, "one_simulated_cycle": {"about": "Cycle 100 of rev-vdW-DF2's simulation at 375 °C, on each nm². Only the largest amounts are given.", "doses": [{"dose": "CoCp2", "gases_given_off_less_taken_up": {"H2(g)": 2.5, "CoCp2(g)": -0.87, "AlCl3(g)": 0.0054}, "left_after_its_purge": {"AlCl*": 3.6, "Cl*": 2.3, "CCHCHCC*": 2.3, "CCC*": 1.4, "CCHCC*": 1.1, "Co*": 0.25}, "change_in_solids": {"Co(s)": 0.85}}, {"dose": "AlCl3", "gases_given_off_less_taken_up": {"AlCl3(g)": -0.1, "H2(g)": 0.015}, "left_after_its_purge": {"AlCl*": 4.3, "CCHCHCC*": 2.3, "Cl*": 1.9, "CCC*": 1.4, "CCHCC*": 1.1, "Co*": 0.25}, "change_in_solids": {"CoAl(s)": -0.6, "Co(s)": 0.6}}, {"dose": "H2", "gases_given_off_less_taken_up": {"H2(g)": -7.7, "C2H4(g)": 2.0, "CH3CHCH2(g)": 1.3, "CH4(g)": 0.62, "HCl(g)": 0.3}, "left_after_its_purge": {"AlCl*": 3.6, "Cl*": 2.3, "C*": 1.3, "CCHCC*": 0.99, "CCHCHCC*": 0.53}, "change_in_solids": {"CoAl(s)": 0.68, "Co(s)": -0.68}}]}, "simulated_window_up_to_400_°C": {"rev-vdW-DF2": "none", "r²SCAN+rVV10": "none", "optB88-vdW": "none", "RPBE": "none", "agreement": "No functional has one.", "rev-vdW-DF2, if every adsorbate crowds every other": "none", "rev-vdW-DF2, if a metal atom can join or leave the film with one halogen, as at a kink": "none", "self-limited growth, without the window's other conditions": {"rev-vdW-DF2": "350 to 400 °C", "r²SCAN+rVV10": "300 to 400 °C", "optB88-vdW": "375 to 400 °C", "RPBE": "none"}}}